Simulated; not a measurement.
{"formula": "Rb2Cu2HfTe4", "space_group": "C222", "property": "band gap", "method": {"name": "HSE06, without phonons or spin–orbit coupling, but for the values that name the coupling", "program": "dft", "known_error": "In our tests on nine compounds of Cu with an early transition metal, HSE06 was usually too wide, by 0.3 eV on average, and in two such oxides of Ag it was within 0.25."}, "notes": ["The change that spin–orbit coupling makes to the gap is from HSE06 made self-consistent with it.", "Coordinates of k are in the reciprocal axes of the conventional cell."], "structure": {"cell": {"a": 6.155, "b": 14.748, "c": 6.151}, "sites": [["Rb", "4k", 0.25, 0.25, 0.2471], ["Cu", "2a", 0, 0, 0], ["Cu", "2c", 0.5, 0, 0.5], ["Hf", "2b", 0, 0.5, 0], ["Te", "8l", 0.2418, 0.1026, 0.7418]], "relaxed_in": "r²SCAN+rVV10", "starting_structure": "a calculated one, made by putting other elements into a structure from the Materials Project or the Crystallography Open Database and relaxing it with the learned potential PET-OMat"}, "values": {"band_gap_eV": 1.95, "gap_type": "indirect", "valence_top_at": "zone-boundary point k = (0, 0, 0.5)", "conduction_bottom_at": "zone-boundary point k = (0, 1, 0)", "least_direct_gap_eV": 2.31, "least_direct_gap_at": "zone-boundary point k = (0, 0, 0.5)", "band_gap_with_spin_orbit_eV": 1.93, "least_direct_gap_with_spin_orbit_eV": 2.27}, "ground_state": {"method": "r²SCAN+rVV10", "program": "dft", "energy_above_hull_meV_per_atom": 0, "band_gap_eV": 1.51, "band_gap_with_spin_orbit_eV": 1.5, "magnetic_order": "none"}, "run_times": {"this_property": ["HSE06 single point with band energies, 2 runs (9 atoms): 21 s (36 k-points, bands at 3 k-points) and 25 s (3×3×3 k-mesh, bands at 2 k-points) on 16 vCPUs (Intel Xeon).", "HSE06+SOC single point with band energies (9 atoms, 3×3×3 k-mesh, bands at 2 k-points): 1.8 min on 32 vCPUs (Intel Xeon).", "Together these used 68 vCPU-minutes."]}}